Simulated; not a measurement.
{"formula": "La4Cu2Ag5", "space_group": "P2/m", "property": "optical response and colour of a metal", "method": {"name": "r²SCAN", "program": "dft", "known_error": "In our tests on 21 metals, its reflectance near 633 nm missed the measured one by 4 percentage points in the median, but by 19 to 28 in copper, TiN and AuAl₂, and in an earlier test by 38 in VN."}, "notes": ["The spectrum is that of independent particles, without local fields or spin–orbit coupling. The free electrons' damping isn't calculated, but taken as 0.1 eV. The transitions between bands are smeared by 0.1 eV, and their lifetimes, which would smooth peaks and dips, are left out.", "A reflectance is a flat surface's at normal incidence, and the colour is that of its mirror reflection in daylight. They and ε are means over polarisations. The film is free-standing and has that mean ε, and the sunlight is AM1.5G. The sphere is far smaller than the wavelength, and a value for a range is a mean over photon energy.", "r²SCAN puts the filled d bands of Ag too high, so any transitions from them begin too low, in a true metal by some tenths of an eV. r²SCAN misplaces the f levels of La, so the transitions from or to them are unreliable.", "The lowest plasmon is taken as the first energy at which ε₁ rises through zero with an ε₂ under 2, or under 5 if that zero is sharp. The strongest peak of energy loss can lie far higher. Over 8 eV ε₁ often grazes zero, so the plasmon can be many eV wide, and another zero could have counted. Its energy hasn't been tested against measurement."], "structure": {"cell": {"a": 7.56, "b": 4.088, "c": 8.775, "beta": 90.01}, "sites": [["La", "2m", 0.2503, 0, 0.6146], ["La", "2m", 0.2853, 0, 0.1449], ["Cu", "2n", 0.4331, 0.5, 0.3754], ["Ag", "1b", 0, 0.5, 0], ["Ag", "2n", 0.0801, 0.5, 0.3537], ["Ag", "2n", 0.3672, 0.5, 0.8764]], "relaxed_in": "r²SCAN", "starting_structure": "a calculated one from the Alexandria database"}, "values": {"unscreened_plasma_energy_of_free_electrons_eV": 3.43, "least_unscreened_plasma_energy_over_polarisations_eV": 3.16, "polarisation_of_plasmon_and_onset": "in the direction in which the crystal conducts best", "lowest_plasmon_eV": 10.77, "interband_onset_eV": null, "reflectance_percent": {"450 nm": 47, "550 nm": 53, "633 nm": 58, "650 nm": 59}, "permittivity_at_633_nm": {"ε1": -6.6, "ε2": 11}, "interband_ε2": {"0.5 eV": 85, "0.75 eV": 45, "1 eV": 36, "1.25 eV": 25, "1.5 eV": 17, "2 eV": 11, "3 eV": 8.2, "5 eV": 4.9}, "plasmonic_quality_−ε1/ε2_at_633_nm": 0.59, "colour_CIELAB": {"L*": 78, "a*": 2, "b*": 6, "C*": 7}, "sunlight_absorbed_by_an_opaque_piece_percent": 37, "daylight_through_a_10_nm_film_percent": 40, "width_of_hyperbolic_range_eV": 0.0, "absorption_of_a_small_sphere_in_water_um2_per_um3": {"400 to 700 nm": 27, "700 to 1350 nm": 5.8}, "mean_interband_ε2_from_800_to_2500_nm": 37}, "ground_state": {"method": "r²SCAN", "program": "dft", "energy_above_hull_meV_per_atom": 56, "magnetic_order": "none"}, "notes_on_the_results": {"notes": ["The free electrons' plasma energy is 3.43 eV (3.8 nearly perpendicular to the ab plane, 3.3 along b and 3.2 at 10° from a). The plasmon is given for light polarised in the direction in which the crystal conducts best. That polarisation's ε₁ first rises through zero at 4.84 eV, but with an ε₂ of 4.2 that is too damped to count as a plasmon. With such a loss a zero counts only if its width is under a fifth of its energy, and this one's width is 4.43 eV. The lowest zero that is sharp, or has little loss, is the plasmon at 10.77 eV.", "For light polarised in the direction in which the crystal conducts best, the ε₂ of the transitions between bands is already over 1 at 0.3 eV, the lowest energy that is looked at, so no onset is given. A clear window, in which it stays under 1 just above the plasmon, is looked for only where the plasmon lies under 5 eV.", "At 633 nm, by axis, ε is −9.8 + 13i at 40° from c, −6.7 + 12i at 40° from a and −3.3 + 8.9i along b. Depending on the polarisation, the reflectance runs from 50 to 66%, a contrast of 16 points.", "The absorption of a small sphere of it in water has no strong, clear peak between 0.5 and 5 eV, but rises to 70 μm² per μm³ by 5 eV. The sphere's plasmon needs ε₁ near −3.5 and a small ε₂.", "From 4.63 eV to 6.04 eV, ε₁ is negative for one polarisation and positive for another, and that is the widest of several such stretches. But to count as hyperbolic it has to be larger in size than ε₂ in both, and no such range is 0.05 eV wide. Within that stretch it comes nearest at 5.77 eV, where ε is −1.2 + 5.9i along b and 1.1 + 5.5i at 25° from c."]}, "run_times": {"this_property": ["r²SCAN single point with independent-particle optics (11 atoms, 216 k-points, 216 bands, k·p interpolation between the k-points): 82 s on 16 vCPUs (AMD EPYC)."]}}